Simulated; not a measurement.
{"formula": "LaAg5S4", "space_group": "C2/m", "property": "band gap", "method": {"name": "HSE06, without phonons or spin–orbit coupling, but for the values that name the coupling", "program": "dft", "known_error": "In our tests on 80 compounds of Cu or Ag, HSE06 missed the measured gap by 0.35 eV on average, and was usually too narrow."}, "notes": ["HSE06's band edges were sought on its k-mesh, at points where the ground state's bands lie at or near their edges, and where its own levels pointed to a narrower gap. So a place that symmetry doesn't fix is usually taken from those bands, and is only rough.", "Coordinates of k are in the reciprocal axes of the conventional cell."], "structure": {"cell": {"a": 8.185, "b": 14.099, "c": 4.257, "beta": 115.2}, "sites": [["Ag", "2a", 0, 0, 0], ["Ag", "8j", 0.2313, 0.3207, 0.2184], ["La", "2d", 0, 0.5, 0.5], ["S", "4h", 0, 0.2929, 0.5], ["S", "4i", 0.2349, 0, 0.7881]], "relaxed_in": "r²SCAN", "starting_structure": "a calculated one from the Alexandria database"}, "values": {"band_gap_eV": 1.11, "gap_type": "indirect, but nearly direct", "valence_top_at": "near k = (0, 0.59, 0)", "conduction_bottom_at": "Γ", "least_direct_gap_eV": 1.13, "least_direct_gap_at": "Γ", "band_gap_with_spin_orbit_eV": 1.1}, "ground_state": {"method": "r²SCAN", "program": "dft", "energy_above_hull_meV_per_atom": 56, "band_gap_eV": 0.54, "magnetic_order": "none"}, "notes_on_the_results": {"notes": ["At their nearest, the two edges' k-points lie 0.26 Å⁻¹ apart.", "The gap with spin–orbit coupling is HSE06's, less the 0.01 eV that the coupling takes from the gap in r²SCAN on this structure."]}, "run_times": {"this_property": ["HSE06 single point with band energies (10 atoms, 72 k-points, bands at 2 k-points): 34 s on 16 vCPUs (AMD EPYC).", "r²SCAN+SOC single point with band energies (10 atoms, 72 k-points, with a search for the band edges over many further k-points): 20 s on 16 vCPUs (AMD EPYC).", "Together these used 14 vCPU-minutes.", "Of these, the runs added for a study of the band edges with spin–orbit coupling (methods run: r²SCAN+SOC) used 5.3 vCPU-minutes.", "A calculation may also rest on runs that weren't added for it."]}}